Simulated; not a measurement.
{"formula": "CsYZnSe3", "space_group": "Cmcm", "property": "the gap and the moments in a hybrid functional", "method": {"name": "a hybrid functional, starting from the crystal as relaxed in r²SCAN+rVV10", "program": "dft", "settings": {"hybrid": "r2SCAN0"}, "run_in": "r²SCAN0", "as_run": ["The DFT code calculated the crystal as relaxed in r²SCAN+rVV10, with no atom moved, in r²SCAN0, which has 25% exact exchange at every range, with the rest of exchange and correlation from r²SCAN."], "in_general": "Bands and any moments are made self-consistent in the hybrid from the ground state's magnetic order, with atoms held and without spin–orbit coupling. The less a crystal screens, the more exact exchange it needs. In our tests against 125 nonmagnetic solids' measured gaps, HSE06 was mostly nearer where PBE0 gave under 5 eV, which averaged 0.5 too wide. PBE0 was nearer above. Beyond 6.5 eV both fell short. The DFT code gives the levels and the moments, and our own scripts find the band edges among them."}, "notes": ["The DFT code calculated the crystal as relaxed in r²SCAN+rVV10, with no atom moved, in r²SCAN0, which has 25% exact exchange at every range, with the rest of exchange and correlation from r²SCAN."], "structure": {"cell": {"a": 4.129, "b": 15.784, "c": 10.908}, "sites": [["Cs", "4c", 0, 0.2589, 0.25], ["Y", "4a", 0, 0, 0], ["Zn", "4c", 0, 0.5409, 0.25], ["Se", "4c", 0, 0.946, 0.25], ["Se", "8f", 0, 0.3807, 0.5587]], "relaxed_in": "r²SCAN+rVV10", "starting_structure": "a measured one from the Crystallography Open Database"}, "values": {"band_gap_by_r²SCAN0_in_eV": 4.01}, "notes_on_the_results": {"notes": ["Band gap (r²SCAN0): 4.01 eV, indirect, from Γ to the zone-boundary point k = (0, 1, 0). The least direct gap is 4.10 eV, at Γ. r²SCAN+rVV10's own gap is 2.55 eV, and its least direct gap is 2.60 eV. Here k is in the reciprocal axes of the conventional cell."]}, "run_times": {"this_calculation": ["r²SCAN0 single point with band energies (12 atoms, 48 k-points, bands at 1 k-point): 55 s on 16 vCPUs (Intel Xeon)."]}}